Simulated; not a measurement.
{"formula": "MgZr7", "space_group": "Fm-3m", "property": "orbital make-up of the electronic states", "method": {"name": "r²SCAN, with Löwdin's projections of the states", "program": "our DFT code", "known_error": "In our tests on 61 crystals, our DFT code and VASP agreed within 0.05 eV on a centre and 1 point on a share nine times in ten, but another choice of orbitals often changes a share by 10 to 60% of itself, and typically moves a centre by 0.1 eV, or by 0.3 for an early metal's d and 0.7 for a metal's p."}, "notes": ["Our DFT code projects the states on free atoms' orbitals, made orthogonal by Löwdin's method, and our own script averages over energy, so counts and shares are approximate.", "A shell's centre is the mean energy of the middle 80% of its filled states, over all its element's atoms, and its marks are the means around their 10% and 90% points. Its count includes its share of the bonds, so a formally empty shell has one too.", "Energies are from the Fermi level, and states are counted down to −17 eV. A shell may have gaps between its marks, so its centre is a mean and needn't be a level. Weight in a distant band can pull a mark far out, and the centre too.", "Densities of states are of both spins, and are converged to about 5%, except beside narrow peaks and in dips. Those at the Fermi level are averaged over about 0.1 eV, so beside a steep edge they take in its tail.", "The rest of the states lies in shells that aren't named, such as most elements' outer s, or in no orbital, as between the atoms. Most metals' empty p shells aren't projected on, so their neighbours' counts and shares take in part of that weight."], "values": {"filled_shells": {"Zr 4d": {"electrons_per_atom": 3.2, "centre_eV": -1.3, "lower_mark_eV": -2.6, "upper_mark_eV": -0.2}}, "states_at_the_fermi_level_per_eV_per_atom": 1.58, "mean_states_per_eV_per_atom_in_ranges_from_the_fermi_level": {"−1.5 to 0 eV": 1.27, "−0.3 to 0 eV": 1.69, "0 to 0.3 eV": 1.37, "0 to 1.5 eV": 1.15}, "shares_at_the_fermi_level_percent": {"Zr 4d": 81, "the rest": 19}, "states_at_the_fermi_level_per_eV_per_atom_of_its_element": {"Zr 4d": 1.46}}, "structure": {"cell": {"a": 9.037}, "sites": [["Mg", "4a", 0, 0, 0], ["Zr", "4b", 0.5, 0.5, 0.5], ["Zr", "24d", 0, 0.25, 0.25]], "relaxed_in": "r²SCAN", "starting_structure": "a calculated one from the Alexandria database"}, "ground_state": {"method": "r²SCAN", "program": "our DFT code", "energy_above_hull_meV_per_atom": 101, "magnetic_order": "none"}, "notes_on_the_results": {"notes": ["Within 1.5 eV of the Fermi level the density of states, per eV and atom and averaged over about 0.1 eV, is highest (1.70) at −0.20 eV. It stays above half of that from −0.68 to +1.03 eV. Within 1.5 eV of the Fermi level it is lowest (0.70) at the upper end of that range."]}, "run_times": {"this_property": ["Our DFT code, r²SCAN single point with density of states (8 atoms, 7×7×7 k-mesh, 13×13×13 k-mesh for the density of states): 19 s on 4 vCPUs (AMD EPYC)."]}}